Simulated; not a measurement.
{"formula": "Mn3TeO8", "space_group": "Cmc2_1", "property": "Bader charges", "method": {"name": "r²SCAN+U (U = 1.7 eV on Mn), with Bader's analysis of the density", "program": "our DFT code", "known_error": "In our tests on over 100 crystals, our DFT code's and VASP's mean charges of an element differed by 0.01 e in the median, and by about 0.3 e at most, in perchlorates, where our DFT code's match a calculation with all the electrons."}, "notes": ["Sites are numbered by element in the order of the structure's list, and are given only where an element's atoms differ by 0.05 e or more.", "A Bader charge is not an oxidation state: in a salt it's usually smaller, and in an alloy it also counts how the atoms share the space.", "Our own script averages the atoms' charges, and gives any maximum of the density on a bond between two like atoms of a non-metal or metalloid to those atoms.", "The values leave out spin–orbit coupling.", "The remaining notes are on the crystal's structure and ground state.", "In our tests on oxides, the gap in r²SCAN with a U missed measured ones by 0.5 eV on average, and was about as often too wide as too narrow.", "r²SCAN+U can choose the wrong magnetic order, or give one to a crystal that really has none.", "With a U, an order of the d orbitals can distort a crystal far more than it really does."], "values": {"mean_charges_e": {"Mn": 1.9, "Te": 3.41, "O": -1.14}, "charges_of_unlike_sites_e": {"Mn1": 2.01, "Mn2": 1.85, "O1": -1.07, "O2": -1.22, "O3": -1.08, "O4": -1.15, "O5": -1.1, "O6": -1.2}, "mean_basin_volumes_Å3": {"Mn": 7.7, "Te": 8.7, "O": 13.3}}, "structure": {"cell": {"a": 5.747, "b": 10.486, "c": 9.171}, "sites": [["Mn", "4a", 0, 0.1738, 0], ["Mn", "8b", 0.2478, 0.4219, 0.0044], ["Te", "4a", 0, 0.3168, 0.7262], ["O", "4a", 0, 0.0084, 0.9158], ["O", "4a", 0, 0.1616, 0.6133], ["O", "4a", 0, 0.3336, 0.0969], ["O", "4a", 0, 0.4654, 0.8603], ["O", "8b", 0.2161, 0.2423, 0.8668], ["O", "8b", 0.2441, 0.3952, 0.6174]], "relaxed_in": "r²SCAN+U (U = 1.7 eV on Mn)", "starting_structure": "a calculated one from the Alexandria database"}, "ground_state": {"method": "r²SCAN+U", "program": "our DFT code", "energy_above_hull_meV_per_atom": 67, "magnetic_order": "antiferromagnetic"}, "notes_on_the_results": {"notes": ["The remaining notes are on the crystal's structure and ground state.", "The crystal's relaxation began in space group P6_3mc with 24 atoms in the primitive cell, and didn't keep that symmetry.", "Another structure of this formula, one from OQMD in space group P1, lies 38 meV per atom below the crystal."]}, "run_times": {"this_property": ["Our DFT code, r²SCAN+U single point with Bader charges (48 atoms, 64 k-points, spin-polarised): 4.9 min on 16 vCPUs (Intel Xeon)."]}}